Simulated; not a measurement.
{"material": "amorphous SiO₂/largely crystalline HfO₂ with an oxide layer of Ge", "family": "dipole layers between amorphous silica and largely crystalline hafnia", "design": {"dopant": "Ge", "codopant": null, "share": 50}, "added_cations_1e14_per_cm2": {"Ge": 7.26}, "method": "Learned potentials made this structure. NEP89 quenched the two films, and PET-MAD relaxed them, and then, with every mass set to 25 u, melted the middle of the stack at 5000 K, held it at 3200 K for 4.5 ps, cooled it to 1400 K in 9 ps and then to 100 K, and relaxed it. r²SCAN at 500 eV (PAW, Γ point, dipole correction) then relaxed it for up to 12 steps, towards 0.12 eV/Å. Atoms tagged 0 stayed where the potentials put them, and those tagged 2 moved as one body. The undoped stacks' and crystalline oxides' values were calculated beforehand in the DFT code, with the same PAW files. A threshold shift is the vacuum step of a blank, which is the same stack with a layer of HfO₂, less this stack's.", "check_against_measurements": "This method missed its check: for six elements, differences between mean shifts were 0.32 V off, where 0.25 was allowed and predicting no change gives 0.44. That supports a large change's direction, and not its size. The other quantities are unchecked. No measured shift was compared for Ge.", "limits": "There is no silicon channel, gate metal or fixed charge, and the layer was put at the interface by hand. The potentials have no explicit long-range electrostatics. PET-MAD's energies favour large dipoles more than r²SCAN's do, so it probably exaggerates differences between layers. The slab's free faces can set its gap. The melt's height is fixed by an assumed volume for each oxide, which the added thickness mostly repeats.", "note": "This is one small glass. Its step scatters from glass to glass by 0.6 to 1.2 V, depending on the layer, so only the mean of many is a prediction. A state's shares are as the DFT code divides it among the atoms, and another division would give other shares.", "zero_of_the_shifts": "The blank only adds HfO₂ to HfO₂, which should shift nothing, yet its vacuum step lies 0.26 ± 0.05 V from that of the stack with no layer, for an unknown cause. So the zero of these shifts is unsure by about that much, and those from the blank were mostly more negative than the measured ones.", "threshold_shift_of_all_cells_V": {"mean": 0.011, "standard_error": 0.078, "cells": 122, "mean_from_the_stack_with_no_layer": 0.277}, "r2SCAN": {"vacuum_step_hafnia_less_silica_eV": 0.975, "slab_gap_eV": 2.175, "highest_filled_state_shares": {"O": 0.96, "Si": 0.0, "Hf": 0.04, "Ge": 0.0}, "lowest_empty_state_shares": {"O": 0.59, "Si": 0.02, "Hf": 0.06, "Ge": 0.32}, "threshold_shift_V": -1.749, "largest_force_left_eV_per_angstrom": 0.078, "dopants": {"Ge": {"effective_coordination_number": 4.03, "oxygen_bond_angstrom": 1.762, "share_of_its_oxygens_on_Si": 0.41, "share_of_its_oxygens_on_Hf": 0.55}}, "Si_O_Si_bridges": 39, "oxygens_on_one_Si": 18, "O_O_bonds": 0}, "structure_from_the_learned_potentials": {"cell_angstrom": [10.5, 10.5, 29.0], "elements": "O O O O O O Si O O O O Si O Si O O O O O O Si Si O O O Si O O Si Si O O Si O O O Si Si O O O Si O Si O Si O O O O O Si Si Si O O Si Si O Si O Si O Si O O O Si O O O Si O O O Hf O O O Hf Hf Hf O O O Hf Hf O O O O O O O O O O O Hf O O Hf O Hf O Hf O O Hf Hf O O Hf O O Hf Hf Hf O O O O O Hf Hf Hf O O O O O O Hf O O O Hf Hf O O Hf Hf O O O Ge O O O O Ge O O O Ge Ge Ge O O O O Ge O O O Ge Ge O", "tags": "100011010110110101000100011010111101001101001011100110001101101100100010121122221211212212122221111112212112212121122112222121111212211211122212111111111111111111111111", "positions_angstrom": [[2.384, 5.056, 11.757], [0.661, 9.747, 8.103], [6.392, 0.08, 5.838], [7.056, 6.276, 7.728], [10.419, 4.756, 12.545], [6.588, 4.503, 9.645], [3.548, 4.322, 8.35], [0.738, 0.319, 12.789], [1.014, 5.761, 5.48], [1.225, 7.014, 15.345], [9.642, 8.777, 11.063], [2.032, 4.522, 5.779], [3.859, 7.295, 11.549], [6.501, 9.285, 9.835], [0.21, 8.219, 5.985], [8.562, 2.035, 9.349], [8.786, 9.761, 6.828], [3.646, 5.458, 9.511], [6.623, 9.384, 8.252], [3.448, 2.837, 8.997], [7.683, 5.137, 8.659], [6.484, 9.928, 13.667], [4.848, 4.446, 7.38], [6.923, 8.059, 5.902], [3.56, 4.6, 5.127], [10.39, 5.761, 9.354], [4.938, 4.828, 11.771], [0.083, 6.417, 7.891], [1.565, 10.208, 9.347], [8.781, 2.547, 7.852], [7.384, 10.446, 10.552], [2.926, 1.195, 14.532], [0.836, 8.174, 14.275], [2.188, 9.084, 14.441], [0.452, 0.403, 5.725], [1.174, 2.684, 11.821], [10.4, 6.648, 6.281], [6.131, 1.59, 6.405], [0.52, 4.336, 9.881], [7.38, 3.977, 19.907], [1.228, 3.154, 5.33], [1.021, 4.25, 11.463], [7.602, 1.926, 6.965], [0.953, 1.858, 6.291], [1.69, 8.941, 10.343], [5.069, 4.354, 5.774], [8.802, 5.78, 9.669], [3.2, 10.028, 12.002], [4.941, 9.303, 10.216], [2.431, 1.623, 6.9], [10.278, 2.245, 7.345], [0.302, 1.344, 11.602], [7.915, 1.468, 10.707], [3.51, 1.493, 8.093], [5.62, 2.829, 5.453], [5.017, 1.381, 7.559], [5.295, 6.363, 16.212], [4.279, 8.879, 11.626], [8.871, 6.285, 5.795], [3.724, 5.699, 11.125], [0.716, 0.836, 10.127], [7.275, 6.494, 6.136], [7.058, 7.914, 10.575], [0.61, 8.09, 11.167], [2.263, 4.556, 7.391], [8.531, 4.134, 7.72], [9.184, 1.54, 11.741], [10.399, 9.663, 6.657], [6.222, 5.468, 5.381], [3.064, 0.186, 8.902], [0.618, 6.693, 10.426], [7.186, 9.444, 6.717], [5.378, 9.195, 12.786], [4.114, 10.251, 23.861], [4.283, 1.153, 20.238], [9.077, 5.191, 19.721], [9.35, 2.605, 21.859], [7.61, 7.811, 23.815], [7.616, 10.254, 23.863], [5.861, 3.852, 23.443], [2.451, 1.036, 16.531], [7.612, 1.194, 22.338], [7.829, 1.336, 20.129], [5.814, 1.099, 18.012], [4.111, 2.558, 23.81], [6.437, 9.939, 17.188], [4.116, 6.439, 22.337], [9.363, 0.075, 22.049], [4.233, 7.528, 15.928], [4.11, 5.002, 23.869], [7.861, 9.141, 13.22], [2.356, 2.598, 21.858], [0.616, 4.998, 23.873], [9.358, 7.852, 21.858], [5.865, 0.076, 22.046], [6.05, 3.747, 17.909], [8.243, 8.779, 16.812], [6.609, 6.55, 15.267], [2.205, 6.32, 19.532], [7.6, 6.405, 20.122], [5.802, 2.645, 15.301], [5.865, 9.104, 23.435], [5.859, 2.602, 21.855], [8.053, 7.841, 15.026], [7.611, 5.003, 23.873], [6.063, 2.38, 19.586], [3.451, 2.701, 16.933], [0.606, 2.556, 23.814], [9.36, 3.853, 23.448], [3.958, 10.029, 18.981], [5.864, 5.323, 22.053], [5.673, 9.076, 18.712], [7.613, 6.442, 22.343], [9.406, 2.963, 18.276], [0.487, 4.28, 16.045], [2.366, 9.1, 23.436], [0.617, 6.436, 22.34], [8.928, 4.941, 13.703], [2.437, 1.001, 18.561], [2.372, 7.848, 21.851], [7.605, 2.56, 23.816], [4.12, 7.809, 23.809], [9.364, 5.326, 22.061], [2.647, 2.672, 19.752], [4.112, 1.19, 22.336], [5.822, 5.406, 19.479], [9.533, 0.08, 18.5], [9.471, 5.713, 17.866], [0.548, 1.72, 20.206], [0.621, 7.807, 23.807], [8.673, 3.202, 15.153], [2.364, 5.32, 22.05], [9.364, 9.105, 23.441], [0.849, 7.761, 12.725], [4.124, 6.283, 20.196], [0.614, 10.247, 23.866], [2.591, 8.189, 16.732], [9.791, 10.178, 16.64], [2.857, 8.333, 18.767], [2.361, 0.072, 22.047], [0.612, 1.188, 22.34], [2.362, 3.852, 23.443], [3.866, 10.041, 16.902], [5.865, 7.851, 21.851], [1.521, 6.59, 17.607], [4.946, 3.487, 16.59], [6.569, 2.277, 11.113], [9.313, 6.218, 15.313], [6.342, 9.386, 15.179], [7.465, 4.237, 12.658], [6.392, 4.008, 11.314], [6.878, 0.999, 13.619], [1.974, 4.378, 19.127], [0.303, 1.539, 16.242], [8.247, 8.083, 11.821], [2.358, 0.041, 13.424], [0.166, 5.949, 16.581], [8.024, 0.845, 16.213], [0.364, 6.238, 20.254], [4.526, 4.986, 15.829], [9.977, 8.892, 14.808], [7.333, 1.949, 15.054], [4.476, 3.674, 19.824], [1.222, 9.719, 16.758], [5.713, 6.367, 17.769], [9.924, 3.016, 16.586], [9.474, 1.512, 19.49], [8.444, 6.792, 12.971]]}, "structure_after_r2SCAN": {"cell_angstrom": [10.5, 10.5, 29.0], "elements": "O O O O O O Si O O O O Si O Si O O O O O O Si Si O O O Si O O Si Si O O Si O O O Si Si O O O Si O Si O Si O O O O O Si Si Si O O Si Si O Si O Si O Si O O O Si O O O Si O O O Hf O O O Hf Hf Hf O O O Hf Hf O O O O O O O O O O O Hf O O Hf O Hf O Hf O O Hf Hf O O Hf O O Hf Hf Hf O O O O O Hf Hf Hf O O O O O O Hf O O O Hf Hf O O Hf Hf O O O Ge O O O O Ge O O O Ge Ge Ge O O O O Ge O O O Ge Ge O", "tags": "100011010110110101000100011010111101001101001011100110001101101100100010121122221211212212122221111112212112212121122112222121111212211211122212111111111111111111111111", "positions_angstrom": [[2.403, 5.061, 11.74], [0.661, 9.747, 8.103], [6.392, 0.08, 5.838], [7.056, 6.276, 7.728], [10.44, 4.692, 12.544], [6.606, 4.491, 9.65], [3.548, 4.322, 8.35], [0.812, 0.323, 12.788], [1.014, 5.761, 5.48], [1.375, 6.999, 15.313], [9.707, 8.769, 11.041], [2.032, 4.522, 5.779], [3.915, 7.289, 11.537], [6.549, 9.28, 9.841], [0.21, 8.219, 5.985], [8.579, 2.041, 9.348], [8.786, 9.761, 6.828], [3.655, 5.46, 9.501], [6.623, 9.384, 8.252], [3.448, 2.837, 8.997], [7.683, 5.137, 8.659], [6.589, 9.903, 13.655], [4.848, 4.446, 7.38], [6.923, 8.059, 5.902], [3.56, 4.6, 5.127], [10.4, 5.753, 9.359], [4.957, 4.812, 11.751], [0.083, 6.417, 7.891], [1.577, 10.19, 9.348], [8.781, 2.547, 7.852], [7.434, 10.448, 10.536], [3.033, 1.19, 14.513], [0.969, 8.153, 14.253], [2.324, 9.059, 14.369], [0.452, 0.403, 5.725], [1.249, 2.666, 11.777], [10.4, 6.648, 6.281], [6.131, 1.59, 6.405], [0.53, 4.329, 9.877], [7.604, 4.004, 19.852], [1.228, 3.154, 5.33], [1.049, 4.235, 11.462], [7.602, 1.926, 6.965], [0.953, 1.858, 6.291], [1.745, 8.915, 10.318], [5.069, 4.354, 5.774], [8.811, 5.778, 9.66], [3.268, 10.034, 11.974], [4.992, 9.297, 10.215], [2.431, 1.623, 6.9], [10.278, 2.245, 7.345], [0.354, 1.336, 11.607], [7.956, 1.469, 10.722], [3.51, 1.493, 8.093], [5.62, 2.829, 5.453], [5.017, 1.381, 7.559], [5.481, 6.304, 16.139], [4.343, 8.875, 11.634], [8.871, 6.285, 5.795], [3.751, 5.697, 11.123], [0.724, 0.805, 10.127], [7.275, 6.494, 6.136], [7.126, 7.91, 10.55], [0.667, 8.077, 11.159], [2.263, 4.556, 7.391], [8.531, 4.134, 7.72], [9.237, 1.544, 11.734], [10.399, 9.663, 6.657], [6.222, 5.468, 5.381], [3.064, 0.186, 8.902], [0.646, 6.684, 10.41], [7.186, 9.444, 6.717], [5.46, 9.195, 12.772], [4.351, 10.292, 23.827], [4.493, 1.175, 20.2], [9.297, 5.232, 19.726], [9.587, 2.646, 21.825], [7.847, 7.852, 23.781], [7.853, 10.295, 23.829], [6.098, 3.893, 23.409], [2.619, 1.012, 16.54], [7.85, 1.235, 22.304], [8.051, 1.358, 20.097], [5.996, 1.05, 18.023], [4.349, 2.599, 23.776], [6.545, 9.89, 17.191], [4.353, 6.48, 22.303], [9.6, 0.116, 22.015], [4.4, 7.467, 15.883], [4.348, 5.043, 23.835], [7.949, 9.102, 13.183], [2.593, 2.639, 21.824], [0.853, 5.039, 23.839], [9.595, 7.893, 21.824], [6.102, 0.116, 22.012], [6.267, 3.698, 17.858], [8.382, 8.756, 16.81], [6.782, 6.508, 15.163], [2.432, 6.31, 19.509], [7.828, 6.443, 20.068], [5.898, 2.467, 15.324], [6.103, 9.144, 23.401], [6.096, 2.643, 21.821], [8.211, 7.846, 15.036], [7.848, 5.044, 23.839], [6.28, 2.397, 19.571], [3.608, 2.684, 16.955], [0.843, 2.597, 23.78], [9.597, 3.894, 23.414], [4.118, 10.02, 18.99], [6.102, 5.364, 22.019], [5.799, 9.012, 18.699], [7.85, 6.483, 22.309], [9.609, 2.938, 18.237], [0.629, 4.249, 15.969], [2.604, 9.141, 23.402], [0.854, 6.477, 22.306], [8.972, 4.934, 13.732], [2.608, 0.956, 18.548], [2.609, 7.888, 21.817], [7.843, 2.601, 23.782], [4.357, 7.85, 23.775], [9.602, 5.367, 22.027], [2.87, 2.678, 19.723], [4.35, 1.23, 22.302], [6.05, 5.434, 19.449], [9.773, 0.077, 18.507], [9.697, 5.712, 17.847], [0.778, 1.753, 20.171], [0.859, 7.848, 23.773], [8.783, 3.169, 15.136], [2.602, 5.361, 22.016], [9.601, 9.146, 23.407], [0.943, 7.736, 12.699], [4.359, 6.309, 20.148], [0.851, 10.288, 23.832], [2.772, 8.158, 16.706], [9.96, 10.145, 16.666], [3.015, 8.324, 18.724], [2.598, 0.113, 22.013], [0.849, 1.229, 22.306], [2.599, 3.893, 23.409], [4.053, 10.023, 16.884], [6.103, 7.892, 21.817], [1.774, 6.517, 17.55], [5.12, 3.432, 16.583], [6.61, 2.274, 11.125], [9.462, 6.206, 15.292], [6.476, 9.353, 15.158], [7.5, 4.247, 12.662], [6.428, 4.004, 11.336], [7.031, 0.959, 13.595], [2.183, 4.37, 19.115], [0.455, 1.5, 16.199], [8.323, 8.047, 11.8], [2.443, 0.052, 13.412], [0.366, 5.917, 16.554], [8.202, 0.788, 16.193], [0.596, 6.272, 20.214], [4.754, 4.908, 15.749], [10.112, 8.872, 14.778], [7.476, 1.886, 15.058], [4.7, 3.698, 19.786], [1.401, 9.688, 16.7], [5.928, 6.322, 17.685], [10.084, 2.984, 16.546], [9.695, 1.525, 19.482], [8.573, 6.758, 12.919]]}, "run_times": ["melt and quench of 2 cells with the learned potential PET-MAD, 64 runs (168 atoms): 2,081 to 5,471 s each on 4 vCPUs (AMD EPYC, Intel Xeon).", "r²SCAN relaxation, 127 runs (168 atoms): 105 to 749 s each on 16 vCPUs (AMD EPYC, Intel Xeon).", "HSE06 single point, 4 runs (168 atoms): 431 to 1,491 s each on 16 vCPUs (AMD EPYC, Intel Xeon)."]}